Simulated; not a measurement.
{"formula": "Ni5P2", "space_group": "P6_3cm", "property": "phonon-limited electrical resistivity", "method": {"name": "An attempt at harmonic phonons and their coupling to the electrons by linear response in PBEsol, without spin–orbit coupling", "program": "dft", "known_error": "In our tests on 16 compounds, which were without spin–orbit coupling, it gave 0.45 to 1.6 times the measured resistivities, and typically 0.75 times."}, "notes": ["It's in PBEsol since the DFT code's linear response in r²SCAN, as we've set it up, could have outlasted the time that we give a run."], "values": {"resistivity_300K_microohm_cm": null}, "structure": {"cell": {"a": 6.515, "c": 12.131}, "sites": [["Ni", "2a", 0, 0, 0], ["Ni", "4b", "1/3", "2/3", 0.1385], ["Ni", "6c", 0.2332, 0, 0.1727], ["Ni", "6c", 0.3085, 0, 0.3804], ["Ni", "6c", 0.3826, 0, 0.7702], ["Ni", "6c", 0.383, 0, 0.9892], ["P", "2a", 0, 0, 0.3093], ["P", "4b", "1/3", "2/3", 0.3398], ["P", "6c", 0.3252, 0, 0.5734]], "relaxed_in": "r²SCAN", "starting_structure": "a calculated one from the Materials Project"}, "ground_state": {"method": "r²SCAN", "program": "dft", "energy_above_hull_meV_per_atom": 17, "magnetic_order": "none"}, "notes_on_the_results": {"notes": ["No value is given. In PBEsol it has an imaginary harmonic phonon, of 12.3i meV at Γ. The crystal may distort, or be held by its atoms' own motion, or the functional may be wrong. In that phonon, Ni has 77% of the atoms' mean square displacement and P 23%. That displacement is 76% in the plane of a and b and 24% along c. Of the mean square motion between Ni and its nearest neighbours (Ni and P), 8% is along the bonds and the rest across them. For the linear response, the crystal was first relaxed again in PBEsol, where its volume is 1.1% smaller."]}, "run_times": {"this_property": ["PBEsol single point (42 atoms, 32 k-points): 49 s on 4 vCPUs (Intel Xeon).", "PBEsol single point (42 atoms, 256 k-points): 16 s on 16 vCPUs (AMD EPYC).", "PBEsol relaxation (42 atoms, 108 k-points, 5 steps): 20 s on 16 vCPUs (AMD EPYC).", "PBEsol DFPT electron–phonon coupling with its ground state, Boltzmann resistivity and Eliashberg equations, stopped early after an imaginary phonon (42 atoms, 108 k-points, 4-point q-mesh): 43 min on 60 vCPUs (Intel Xeon).", "Together these used 44 vCPU-hours."]}}